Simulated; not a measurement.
{"formula": "YGa2Al2", "space_group": "I4/mmm", "property": "Bader charges", "method": {"name": "r²SCAN, with Bader's analysis of the density", "program": "our DFT code", "known_error": "In our tests on over 100 crystals, our DFT code's and VASP's mean charges of an element differed by 0.01 e in the median, and by about 0.3 e at most, in perchlorates, where our DFT code's match a calculation with all the electrons."}, "notes": ["A Bader charge is not an oxidation state: in a salt it's usually smaller, and in an alloy it also counts how the atoms share the space.", "Our own script averages the atoms' charges, and gives any maximum of the density on a bond between two like atoms of a non-metal or metalloid to those atoms.", "Electrons between the atoms, as in an electride, count as an atom's unless the density has a maximum there."], "values": {"mean_charges_e": {"Y": 1.6, "Ga": -2.01, "Al": 1.22}, "mean_basin_volumes_Å3": {"Y": 17.1, "Ga": 27.3, "Al": 11.3}}, "structure": {"cell": {"a": 4.132, "c": 11.035}, "sites": [["Y", "2a", 0, 0, 0], ["Ga", "4e", 0, 0, 0.3898], ["Al", "4d", 0, 0.5, 0.25]], "relaxed_in": "r²SCAN", "starting_structure": "a calculated one from the Alexandria database"}, "ground_state": {"method": "r²SCAN", "program": "our DFT code", "energy_above_hull_meV_per_atom": 27, "magnetic_order": "none"}, "run_times": {"this_property": ["Our DFT code, r²SCAN single point with Bader charges (5 atoms, 864 k-points): 10 s on 4 vCPUs (AMD EPYC)."]}}